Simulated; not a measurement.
{"formula": "Ni2AuAl2", "space_group": "P4/mbm", "property": "Mössbauer parameters", "of": {"nucleus": "197Au"}, "method": {"name": "r²SCAN", "program": "dft", "known_error": "Those of linear gold(I) were 11 to 38% too small, and those of square-planar gold(III) up to 1.9 mm/s off, most of all where the measured one is near zero."}, "notes": ["Spin–orbit coupling is left out, which can move the gradients at and beside Au. In our tests it moved some heavy elements' by next to nothing, and Bi's in Bi₂Se₃ by over half."], "structure": {"cell": {"a": 6.896, "c": 2.75}, "sites": [["Ni", "4g", 0.1319, 0.6319, 0], ["Au", "2a", 0, 0, 0], ["Al", "4h", 0.3375, 0.8375, 0.5]], "relaxed_in": "r²SCAN", "starting_structure": "a calculated one from the Alexandria database"}, "values": {"sites": {"Au": {"isomer_shift_mm_per_s": null, "quadrupole_splitting_mm_per_s": 0.91, "Vzz_1e21_V_per_m2": 8.55, "asymmetry": 0, "Vzz_axis": "along c (towards a neighbouring Au)"}}}, "ground_state": {"method": "r²SCAN", "program": "dft", "energy_above_hull_meV_per_atom": 74, "magnetic_order": "none"}, "notes_on_the_results": {"notes": ["The parameters are for atoms at rest. Velocities are for the γ ray of 77.3 keV. The splitting has the sign of eQVzz, for the ground level's tabulated quadrupole moment Q of +547 mb (Stone, IAEA, INDC(NDS)-0833, 2021).", "At Au the isomer shift comes out as +1.55 mm/s.", "By Löwdin's projections in the DFT code, Au's d orbitals hold 9.61 electrons, and dxy + dx²−y² − (dxz + dyz)/2 − dz² is −0.04, with z along the axis of Vzz. These counts move charge from anions to cations, so they compare only between sites with like neighbours, and to about 0.03 electron. A positive imbalance makes Vzz more positive, but uneven p orbitals, which aren't counted, often outweigh it.", "The isomer shift is against a source in Pt, from the density at the nucleus by a straight line that is fitted to the measured shifts of 12 sites. It misses those by nearly a fifth of their range, so the shift isn't given as a value."]}, "run_times": {"this_property": ["r²SCAN single point with electric field gradients (10 atoms, 3,000 k-points): 1.8 min on 4 vCPUs (Intel Xeon).", "r²SCAN single point with electric field gradients on a coarser k-mesh as a check (10 atoms, 1,400 k-points): 21 s on 4 vCPUs (AMD EPYC).", "r²SCAN single point (10 atoms, 648 k-points): 24 s on 4 vCPUs (AMD EPYC).", "Together these used 10 vCPU-minutes."]}}